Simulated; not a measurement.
{"formula": "GaTaSe2", "space_group": "P-6m2", "property": "relaxed structure and formation energy", "method": {"name": "r²SCAN", "program": "dft", "known_error": "On compounds other than oxides and halides in our tests, it missed measured formation enthalpies by 0.06 eV per atom and volumes by 1.6% on average. Its competing phases and elements may have used any of our builds. Put on one zero, their energies agreed within 0.13 meV per atom in nine of ten, but about one magnetic run in fifty ended in another state."}, "notes": ["A learned potential took the relaxation's first steps, and DFT finished it. No distortion of lower symmetry was looked for, except any that an order of spins or orbitals brings, so the crystal may be unstable against one.", "The values with spin–orbit coupling rest on a further run, with no atom moved. All the others leave it out.", "The hull is built from a list of measured and predicted phases of these elements, in the same method. Most of those were relaxed by a learned potential and then loosely by DFT, which in a few left the potential's cell as it was.", "In our tests the cohesive energies of 22 transition metals missed by 0.4 eV per atom on average, and a compound carries its elements' errors in proportion.", "The states at the Fermi level are averaged over about 0.1 eV.", "The formation energy is relative to α-Ga, bcc Ta and trigonal Se.", "Our list of phases has no other structure of this formula, so none was compared."], "structure": {"cell": {"a": 3.41, "c": 9.047}, "sites": [["Ga", "1a", 0, 0, 0], ["Ta", "1d", "1/3", "2/3", 0.5], ["Se", "2g", 0, 0, 0.3154]], "relaxed_in": "r²SCAN", "before_relaxation": {"source": "a calculated one from the Alexandria database", "space_group": "P-6m2", "cell": {"a": 3.427, "c": 9.167}, "sites": [["Ga", "1a", 0, 0, 0], ["Ta", "1d", "1/3", "2/3", 0.5], ["Se", "2g", 0, 0, 0.3161]]}}, "values": {"formation_energy_eV_per_atom": -0.597, "energy_above_hull_meV_per_atom": 160, "cohesive_energy_eV_per_atom": 4.56, "band_gap_eV": 0.0, "states_at_fermi_level_per_eV_per_atom": 0.38, "unenhanced_sommerfeld_coefficient_mJ_per_K2_per_mol_of_atoms": 0.9, "density_g_per_cm3": 7.45, "volume_Å3_per_atom": 22.77, "magnetic_order": "none", "formation_energy_with_spin_orbit_eV_per_atom": -0.594, "band_gap_with_spin_orbit_eV": 0.0, "states_at_fermi_level_with_spin_orbit_per_eV_per_atom": 0.39, "dimensions_of_bonding": 3, "is_polar": false, "nearest_neighbours_Å": {"Ta–Se": 2.58, "Ga–Se": 2.85}, "neighbours": {"Ga": "2 Se at 2.85 Å (180° apart)", "Ta": "6 Se at 2.58 Å and 6 Ta at 3.41 Å [TaSe₆ trigonal prism]", "Se": "3 Ta at 2.58 Å and 1 Ga at 2.85 Å"}, "shortest_distances_of_other_pairs_Å": {"Ga–Ga": 3.41}, "lowest_mixture_of_other_formulas": [{"formula": "TaSe2", "space_group": "R3m", "share_of_atoms": 0.469, "formation_energy_eV_per_atom": -0.939, "structure_is_from": "the Materials Project"}, {"formula": "GaSe", "space_group": "P6_3/mmc", "share_of_atoms": 0.375, "formation_energy_eV_per_atom": -0.693, "structure_is_from": "the Materials Project"}, {"formula": "Ta3Ga2", "space_group": "P4/mbm", "share_of_atoms": 0.156, "formation_energy_eV_per_atom": -0.364, "structure_is_from": "the Materials Project"}], "energy_above_that_mixture_meV_per_atom": 160}, "notes_on_the_results": {"notes": ["Through its 6 Se, Ta shares edges with 6 Ta. That count leaves out Ga.", "The relaxed crystal is itself among the listed phases, one built by analogy with a form of InTaSe₂.", "No lower state came from starting with parallel or opposed spins. The first, coarse run had moments, which died in the relaxation."]}, "run_times": {"relaxation_and_ground_state": ["The learned potential PET-MAD, first guess at the structure, which DFT may not use (4 atoms): 11 s on 4 vCPUs (AMD EPYC).", "r²SCAN single point, 8 runs: from 6 s (4 atoms, 400 k-points, light settings) to 26 s (8 atoms, 200 k-points, spin-polarised, light settings) on 4 vCPUs, summing to 1.9 min.", "r²SCAN relaxation, 2 runs (4 atoms, 484 k-points, spin-polarised, 6 steps): 16 to 31 s each on 4 vCPUs.", "r²SCAN relaxation (4 atoms, 2,888 k-points, 6 steps): 11 s on 16 vCPUs (AMD EPYC).", "r²SCAN single point with band energies (4 atoms, 720 k-points, bands at 220 k-points): 25 s on 4 vCPUs (Intel Xeon).", "r²SCAN single point with density of states (4 atoms, 2,023 k-points): 46 s on 4 vCPUs (Intel Xeon).", "r²SCAN+SOC single point with density of states (4 atoms, 2,023 k-points): 17 s on 16 vCPUs (AMD EPYC).", "Together these used 24 vCPU-minutes."]}}